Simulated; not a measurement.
{"defect": "interstitial C", "place": "0.6 Å into the amorphous SiO₂ from interface 2, 4H-SiC(1-100) under SiO₂", "stack": "SiO₂ on 4H-SiC(1-100)", "series": ["interstitial C in a stack of SiO₂ on 4H-SiC(1-100), by its depth at interface 2, 4H-SiC(1-100) under SiO₂"], "model": "The clean cell has 265 atoms and is 12.3 × 10.1 Å in the plane. It repeats 13 Å of 4H-SiC and 12 Å of amorphous SiO₂, with no vacuum. In the plane the 4H-SiC has r²SCAN's lattice constant (a = 3.078 Å). The film is one small, fully bonded network of about 2.2 g/cm³, which stands in for the glass. Interface 1 has seven Si–O, four C–Si and three C–O bonds to the film. Interface 2 has seven Si–O, five C–Si and two C–O bonds to the film. The cell is one of 48 networks that were annealed by switching bonds under a model of springs, with four H atoms on chosen sorts of site. The learned potential PET-MAD relaxed the lowest, and r²SCAN chose among eight for a low energy, a clean gap, a small field in the channel and a usual density. The cell was aged until 47 anneals and pushes with PET-MAD proposed nothing that r²SCAN put 0.01 eV lower. r²SCAN then relaxed its atoms and its period. A real interface has many local structures, and this is only one.", "method": "Plane-wave PAW DFT in our DFT code, with waves that fade out about a cutoff of 510 eV and end at 561, the one k-point (¼, ¼, ¼) and 0.01 eV of Gaussian smearing. The meta-GGA r²SCAN and the screened hybrid HSE06 each relaxed all the atoms, at a fixed lattice. The learned potential PET-MAD, which knows no charge, relaxed 80 starts near this site and proposed 29 forms. Rough neutral single points, and then the relaxed states' orbitals, suggested which charges could be stable with the Fermi level between about -1.6 and 4.7 eV on HSE06's scale below. No charge past ±4 was tried, nor past ±2 in a cell that differs from the clean one only by an O atom or an added H. r²SCAN relaxed the likeliest forms, and some that were built by rule, with the charge +4, +3, +2, +1, 0, −1 or −2. In each charge that it held, it also relaxed any new form among the lowest two that another learned potential found from those forms and 32 or more distortions. That search had two rounds, whose starts and forms are counted together, repeats included. The second had more and other distortions, and handed up to twice as many forms to r²SCAN. HSE06 relaxed the lowest of them and further starts, with the charge +2, +1, 0, −1 or −2. Each charge's lowest state was then solved again, in every functional, with a free spin and a search for lower electronic states. A charge counts only if it stays at the defect. Its periodic images are removed by this study's own solution of Komsa and Pasquarello's model, with a Gaussian charge and a fitted dipole between layers of calculated permittivity, lined up at the far atoms. As a check, HSE06 relaxed each state again in a cell of twice the area, without that search. A layer's band edges are calculated apart, in the same functional on a k-mesh, and lined up by the potential at its inner atoms. They are the bulk material's, and lack a thin layer's confinement, though a monolayer's are those of the lone sheet. A crystal's have r²SCAN's shift from spin–orbit coupling, which nothing else has, and a glass's lie in the tails of its bands. No energy has vibrations or temperature.", "known_errors": "Against 10 measured levels of dangling bonds at Si and SiC under SiO₂, HSE06 was 0.58 eV off on average (28% of the gap). That failed our check, as it did no better between like cases than predicting no change. On Si its +1/0 levels were on average 0.31 eV too low (28%), and its 0/−1 levels 0.13 eV too high (12%). On the hollow site, which was tried afterwards, its +1/0 level was 0.43 eV too low (13%), and its 0/−1 level 0.92 eV too high (28%). Against 46 measured levels of main-group defects in bulk crystals, placed in the middle of such stacks' channels, HSE06 gave a value for 43, and was 0.13 eV off on average (7% of the gap). That missed our marks, but beat predicting no change between like cases. Against 24 measured levels of transition metals placed likewise, HSE06 was 0.18 eV off on average (13% of the gap). That passed our check. Against 9 measured levels in insulators, which are less surely assigned, HSE06 gave a value for 7, and was 0.54 eV off on average (8% of the insulator's calculated gap), mostly too low. That missed our marks, but beat predicting no change between like cases. Against 36 measured valence offsets at insulators, HSE06 was 0.73 eV off on average (36% of their size), mostly too low. That missed our marks, but beat predicting no change between like cases. HSE06's isotropic hyperfine couplings were a median of 22% from 9 measured ones. That missed our marks, but beat predicting no change between like cases. A 4×4 k-mesh moved r²SCAN's formation energies of seven defects by up to 0.03 eV (about 1%) in a stack on Si that is 12 Å wide, and a Si vacancy's by 0.18 eV (about 5%) in one of 11 Å. The search for forms had one round unless the method says two, and it can miss a lower one, above all in a glass. After one round, a harder search put some charge over 0.1 eV lower in r²SCAN in 18 of 70 random defects, by 0.55 eV on average (19% of those formation energies) and up to 1.3. After two, a third round did so in 8 of 50 others, by 0.47 eV on average (23% of those formation energies) and up to 1.0. A state with fewer than two unpaired electrons had our DFT code's light search for lower electronic states, and its standard one lowered none of 180 such states. In 139 defects, VASP's r²SCAN levels on the same structures differed by 0.02 eV on average (0.8% of the first layer's HSE06 gap).", "notes": ["A cell of twice the area moves HSE06's energy of charge −2 by +0.25 eV, so the values aren't converged to better than that.", "The defect may have further levels in its own layer's wider gap, since a charge whose orbital lies in the bands of 4H-SiC can't be kept on it here.", "At a level outside the gap of 4H-SiC, one of the two charges would in time give its carrier to those bands. It stays at the defect here, since this thin cell's gap is wider or its own atoms hold it."], "conventions": "Edges, levels and orbitals count from each functional's own valence edge of 4H-SiC, where that layer comes nearest to the defect. A formation energy has the Fermi level there, and exchanges atoms with graphite. A solid element has its r²SCAN structure, a dense k-mesh, and no spin unless it's Cr, Mn, Fe, Co or Ni. Atoms keep their numbers in the clean stack. The near atoms' places count from the defect's centre, with z across the layers. Each is at its periodic image nearest that, so a bond may cross the cell's edge. An IAO charge is an atom's charge in our DFT code's intrinsic atomic orbitals. A distortion includes any shift of whole layers against each other, which so small a cell can exaggerate.", "band_edges_eV": {"HSE06": {"4H-SiC": {"valence": 0.0, "conduction": 3.13}, "amorphous SiO₂": {"valence": -2.48, "conduction": 4.99}}, "HISS": {"4H-SiC": {"valence": 0.0, "conduction": 3.67}, "amorphous SiO₂": {"valence": -2.79, "conduction": 5.75}}, "TASK": {"4H-SiC": {"valence": 0.0, "conduction": 2.96}, "amorphous SiO₂": {"valence": -2.28, "conduction": 6.21}}, "r²SCAN": {"4H-SiC": {"valence": 0.0, "conduction": 2.6}, "amorphous SiO₂": {"valence": -2.06, "conduction": 4.3}}, "G₀W₀ from HSE06, in the bulk crystal, on HSE06's scale, with no like correction to the defect's levels": {"known_error": "G₀W₀'s edges aren't shown to be better than the hybrids'.", "4H-SiC": {"valence": -0.68, "conduction": 3.01}}}, "lowest held charges as the Fermi level rises through the gap of 4H-SiC": {"HSE06": ["+2", "+1", "0", "−1"], "HISS": ["+2", "+1", "0", "−1"], "TASK": ["+2", "+1", "0", "−1"], "r²SCAN": ["+2", "+1", "0", "−1"]}, "charge_transition_levels": [{"charges": "+2/+1", "eV": {"HISS": 0.53, "TASK": 0.19, "r²SCAN": 0.01}, "against 4H-SiC": {"in the gap": ["HSE06", "HISS", "TASK", "r²SCAN"]}, "in_HSE06": {"both_charges_can_be_the_lowest": true, "mass_weighted_distortion_angstrom_root_u": 2.1, "from the edges of 4H-SiC, eV": {"over_valence": 0.39, "under_conduction": 2.75}, "from the edges of amorphous SiO₂, eV": {"over_valence": 2.87, "under_conduction": 4.6}, "at the fixed atoms of charge +2": {"vertical_level_eV": 1.96, "relaxation_energy_eV": 1.57}, "eV in a cell of twice the area": 0.4}}, {"charges": "+1/0", "eV": {"HISS": 1.94, "TASK": 1.45, "r²SCAN": 1.23}, "against 4H-SiC": {"in the gap": ["HSE06", "HISS", "TASK", "r²SCAN"]}, "in_HSE06": {"both_charges_can_be_the_lowest": true, "mass_weighted_distortion_angstrom_root_u": 6.7, "that without the shift of the whole 4H-SiC against the rest": 6.1, "note": "The two charges differ in their bonds, so the distortion and any relaxation energy include that rebonding, which may have a barrier.", "from the edges of 4H-SiC, eV": {"over_valence": 1.57, "under_conduction": 1.56}, "from the edges of amorphous SiO₂, eV": {"over_valence": 4.05, "under_conduction": 3.42}, "at the fixed atoms of charge +1": {"vertical_level_eV": 2.58, "relaxation_energy_eV": 1.01}, "at the fixed atoms of charge 0": {"vertical_level_eV": 0.01, "relaxation_energy_eV": 1.56}, "eV in a cell of twice the area": 1.6}}, {"charges": "0/−1", "eV": {"HISS": 3.3, "TASK": 2.61, "r²SCAN": 2.46}, "against 4H-SiC": {"in the gap": ["HSE06", "HISS", "TASK", "r²SCAN"]}, "in_HSE06": {"both_charges_can_be_the_lowest": true, "mass_weighted_distortion_angstrom_root_u": 2.9, "from the edges of 4H-SiC, eV": {"over_valence": 2.94, "under_conduction": 0.2}, "from the edges of amorphous SiO₂, eV": {"over_valence": 5.42, "under_conduction": 2.05}, "at the fixed atoms of charge 0": {"vertical_level_eV": 3.63, "relaxation_energy_eV": 0.69}, "at the fixed atoms of charge −1": {"vertical_level_eV": 1.93, "relaxation_energy_eV": 1.0}, "eV in a cell of twice the area": 2.95}}, {"charges": "−1/−2", "eV": {"HISS": 3.98, "TASK": 3.01, "r²SCAN": 2.81}, "against 4H-SiC": {"over the conduction edge": ["HSE06", "HISS", "TASK", "r²SCAN"]}, "in_HSE06": {"both_charges_can_be_the_lowest": true, "mass_weighted_distortion_angstrom_root_u": 6.2, "note": "The two charges differ in their bonds, so the distortion and any relaxation energy include that rebonding, which may have a barrier.", "from the edges of 4H-SiC, eV": {"over_valence": 3.39, "under_conduction": -0.25}, "from the edges of amorphous SiO₂, eV": {"over_valence": 5.87, "under_conduction": 1.61}, "at the fixed atoms of charge −2": {"vertical_level_eV": 1.9, "relaxation_energy_eV": 1.48}, "eV in a cell of twice the area": 3.54}}], "U = E(q+1) + E(q−1) − 2E(q), in eV, by q": {"+1": {"HSE06": 1.18, "HISS": 1.41, "TASK": 1.26, "r²SCAN": 1.23}, "0": {"HSE06": 1.36, "HISS": 1.36, "TASK": 1.17, "r²SCAN": 1.23}, "−1": {"HSE06": 0.45, "HISS": 0.67, "TASK": 0.4, "r²SCAN": 0.35}}, "to_add_to_HSE06's_formation_energies_eV": {"with C from 4H-SiC that is in equilibrium with the element Si": 0.55}, "charges_tried_and_not_held": {"r²SCAN": {"+4": "a hole lay in the stack's own filled states, wholly or in part", "+3": "a hole lay in the stack's own filled states, wholly or in part"}}, "agreement_of_the_functionals": {"formation_energies_of_one_sign": "5 of 5"}, "run_times": ["r²SCAN relaxation in our DFT code, 73 runs (265 to 266 atoms): 40 to 991 s each on 16 vCPUs (AMD EPYC, AMD EPYC 9755, Intel Xeon, Intel Xeon 6975P-C).", "search of the defect's forms with the learned potential PET-MAD, 2 runs (266 atoms): 523 to 584 s each on 16 vCPUs (AMD EPYC).", "r²SCAN single point with a search for lower states in our DFT code, 6 runs (265 to 266 atoms): 95 to 605 s each on 16 vCPUs (AMD EPYC, Intel Xeon).", "r²SCAN rough single points on the proposed forms in our DFT code, 8 runs (266 atoms): 39 to 189 s each on 16 vCPUs (AMD EPYC, Intel Xeon).", "relaxations with a learned potential, and not DFT, 10 runs (266 atoms): 8 to 20 s each on one shared H100.", "r²SCAN single point with a search for lower states in our DFT code, 5 runs (266 atoms): 11 to 14 s each on one H100.", "HSE06 relaxation in our DFT code (265 atoms): 244 s on 16 vCPUs (AMD EPYC).", "HSE06 single point with a search for lower states in our DFT code (265 atoms): 29 s on one H200.", "HSE06 relaxation in our DFT code, 11 runs (266 to 531 atoms): 15 to 66 s each on one H100.", "HSE06 single point with a search for lower states in our DFT code, 11 runs (266 atoms): 29 to 100 s each on one H100.", "HISS single point with a search for lower states in our DFT code, 6 runs (265 to 266 atoms): 44 to 60 s each on one H100.", "TASK single point with a search for lower states in our DFT code, 5 runs (266 atoms): 11 to 14 s each on one H100.", "TASK single point with a search for lower states in our DFT code (265 atoms): 78 s on 16 vCPUs (AMD EPYC).", "r²SCAN relaxation in our DFT code (265 atoms): 14 s on one H100."]}